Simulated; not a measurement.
{"formula": "RbAs4O6F", "space_group": "P6/mmm", "property": "spin–orbit splittings at the band edges", "method": {"name": "r²SCAN with spin–orbit coupling", "program": "dft", "known_error": "In our tests on 11 semiconductors with no atom heavier than tellurium, r²SCAN's split-off energies were typically 5% under the measured ones (in Carrier and Wei, arXiv:cond-mat/0403409), while its gaps are usually too narrow, and its spin splittings have had only one test against measurement (Sakano et al., arXiv:1205.3005)."}, "notes": ["The bands, and so the gap, were made self-consistent with spin–orbit coupling, with no atom moved.", "The crystal has an inversion, which with time reversal keeps every level twofold, so no band's spins are split.", "Coordinates of k are in the reciprocal axes of the conventional cell.", "The remaining notes are on the crystal's structure and ground state.", "The gap in r²SCAN+rVV10 is typically 20 to 30% too narrow, by our tests."], "values": {"r²SCAN_gap_without_the_coupling_eV": 3.75, "r²SCAN_gap_with_the_coupling_eV": 3.75, "valence_top_at": "near k = (0.08, 0.04, 0)", "conduction_bottom_at": "K", "valence_spin_splitting_meV": 0, "valence_spin_splitting_coefficient_α_eV_Å": 0, "conduction_spin_splitting_meV": 0, "conduction_spin_splitting_coefficient_α_eV_Å": 0}, "structure": {"cell": {"a": 5.219, "c": 8.889}, "sites": [["Rb", "1a", 0, 0, 0], ["As", "4h", "1/3", "2/3", 0.302], ["O", "6i", 0.5, 0, 0.1919], ["F", "1b", 0, 0, 0.5]], "relaxed_in": "r²SCAN+rVV10", "starting_structure": "a calculated one from the Open Quantum Materials Database"}, "ground_state": {"method": "r²SCAN+rVV10", "program": "dft", "energy_above_hull_meV_per_atom": 62, "magnetic_order": "none"}, "notes_on_the_results": {"notes": ["Without the coupling, neither edge is a threefold level that lies clear of the other bands, so no split-off energy is given."]}, "run_times": {"this_property": ["r²SCAN single point, 2 runs (12 atoms): 7 s (75 k-points) and 11 s (245 k-points) on 4 vCPUs (Intel Xeon).", "r²SCAN single point with band energies, 2 runs (12 atoms, 75 k-points): 12 s (bands at 50 k-points) and 12 s (bands at 40 k-points) on 4 vCPUs (Intel Xeon).", "r²SCAN+SOC single point with band energies (12 atoms, 75 k-points, with a search for the band edges over many further k-points): 10 s on 16 vCPUs (Intel Xeon).", "Together these used 5.5 vCPU-minutes."]}}